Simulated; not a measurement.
{"formula": "Ni2MnSn", "space_group": "Fm-3m", "property": "relaxed structure and ground state", "method": {"name": "PBE0", "program": "dft", "in_general": "The crystal is relaxed with density functional theory in a plane-wave PAW code, using PBE0, a hybrid functional with a quarter of exact exchange, with spin. DFT starts from a learned potential's guess (PET-MAD or PET-OMat) where that lies near the starting structure, and from the starting structure too where the guess goes far. A few collinear magnetic orders are tried wherever a moment survives, and the relaxation keeps the starting symmetry unless such an order lowers it. All this is at 0 K, for perfectly ordered crystals, without zero-point energy, spin–orbit coupling, a Hubbard U or long-range dispersion forces. Here r²SCAN relaxes each crystal first and searches its magnetic orders. PBE0 then relaxes it again on a coarser k-mesh, and its energy is corrected to the usual mesh by the change that r²SCAN shows between the two. In HSE06, where we tested it, that leaves an error of about 2 meV per atom in an insulator, and up to 20 in a metal. Where both functionals give a crystal no moments and a gap of over 0.15 eV, and r²SCAN shows that the coarser mesh displaces its structure, that is corrected in the same way.", "caveats": ["Elemental Ni's magnetic order and energy are in doubt, since its d orbitals have several states. In our tests in HSE06, a ferromagnet of lower symmetry lay 0.05 eV per atom below the cubic one that was compared.", "In a magnetic alloy or element, PBE0 has several states of the d orbitals, and one of lower symmetry may lie below this one. In our tests in HSE06 one did in four of eight such metals, by 0.04 to 0.21 eV per atom. Opposed spins can themselves lower the symmetry and reach such a state, so the difference between the two orders may be off by as much."]}, "notes": ["In a magnetic alloy or element, PBE0 has several states of the d orbitals, and one of lower symmetry may lie below this one. In our tests in HSE06 one did in four of eight such metals, by 0.04 to 0.21 eV per atom. Opposed spins can themselves lower the symmetry and reach such a state, so the difference between the two orders may be off by as much.", "PBE0 began from r²SCAN's result, and ran on a coarser k-mesh. Its energy is corrected to the usual mesh by the change that r²SCAN shows between the two, which in a metal leaves it uncertain by 5 to 20 meV per atom.", "Elemental Ni's magnetic order and energy are in doubt, since its d orbitals have several states. In our tests in HSE06, a ferromagnet of lower symmetry lay 0.05 eV per atom below the cubic one that was compared."], "values": {"volume_Å3_per_atom": 13.85, "density_g_per_cm3": 8.72, "formation_energy_eV_per_atom": -0.332, "band_gap_eV": 0.0, "magnetic_order": "ferromagnetic", "net_spin_moment_μB_per_formula_unit": 4.6, "largest_atomic_spin_moment_μB": 4.15}, "structure": {"cell": {"a": 6.051}, "sites": [["Ni", "8c", 0.25, 0.25, 0.25], ["Mn", "4a", 0, 0, 0], ["Sn", "4b", 0.5, 0.5, 0.5]], "relaxed_in": "PBE0", "starting_structure": "a measured one from the Crystallography Open Database", "before_relaxation": {"space_group": "Fm-3m", "cell": {"a": 6.06}, "sites": [["Ni", "8c", 0.25, 0.25, 0.25], ["Mn", "4a", 0, 0, 0], ["Sn", "4b", 0.5, 0.5, 0.5]]}}, "measured": ["Measured at an unlisted temperature: a = 6.060 Å (Physica Status Solidi, Sectio A: Applied Research 76, K117, 1983; COD 1537755). The relaxed volume is 0.4% smaller."], "notes_on_the_results": {"notes": ["Relaxed Ni₂MnSn: space group Fm-3m, 4 atoms in the primitive cell, 13.85 Å³ per atom, 8.72 g/cm³", "Neighbours: Ni has 4 Sn at 2.62 Å, 4 Mn at 2.62 Å and 6 Ni at 3.03 Å. Mn has 8 Ni at 2.62 Å and 6 Sn at 3.03 Å. Sn has 8 Ni at 2.62 Å and 6 Mn at 3.03 Å.", "Formation energy: −0.332 eV per atom, from fcc Ni (space group Fm-3m, antiferromagnetic in the lowest state that our search found in PBE0, unlike the real metal), antiferromagnetic δ-Mn (space group Im-3m, not its usual form) and grey Sn (space group Fd-3m).", "Magnetism: ferromagnetic, with a net moment of 4.60 μB per formula unit (μ₀M = 0.968 T). The moments within atomic spheres, whose radii are about 0.4 of each atom's shortest bond and so grow with it, are Ni 0.24, Mn 4.15, Sn −0.03 μB. r²SCAN searched the magnetic orders from five collinear starts, and its best with opposed spins was then relaxed in PBE0 too. In PBE0 that lies 31 meV per Mn above parallel spins, give or take 80 on these k-meshes, which is too little to rank them. In r²SCAN itself, the best order with opposed spins lies 83 meV per Mn above parallel spins.", "r²SCAN had relaxed the crystal to 13.63 Å³ per atom.", "Band gap (PBE0): none, so it is a metal."]}, "run_times": {"this_calculation": ["r²SCAN single point, 10 runs (spin-polarised): from 3 s (4 atoms, 6×6×6 k-mesh) to 13 s (8 atoms, 864 k-points) on 4 vCPUs (AMD EPYC), summing to 68 s.", "r²SCAN single point, 2 runs (spin-polarised): 12 s (8 atoms, 864 k-points) and 13 s (16 atoms, 432 k-points) on 16 vCPUs.", "r²SCAN relaxation (4 atoms, 9×9×9 k-mesh, spin-polarised, 5 steps): 4 s on 4 vCPUs (AMD EPYC).", "r²SCAN relaxation, 3 runs (spin-polarised): from 7 s (8 atoms, 392 k-points, 5 steps) to 15 s (4 atoms, 16×16×16 k-mesh, 4 steps) on 16 vCPUs, summing to 31 s.", "PBE0 single point, 4 runs (spin-polarised): from 2.1 min (4 atoms, 8×8×8 k-mesh) to 5.2 min (8 atoms, 256 k-points) on 16 vCPUs, summing to 15 min.", "PBE0 relaxation, 2 runs (spin-polarised): 2.7 min (4 atoms, 8×8×8 k-mesh, 3 steps) and 11 min (8 atoms, 256 k-points, 6 steps) on 16 vCPUs.", "Together these used 7.9 vCPU-hours."]}}